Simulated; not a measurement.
{"molecule": "Zn(OiPr)", "what": "The cross section and rate for the ionisation of isopropoxozinc by electrons, with its polarisability, in the gas", "formula": "C3H7OZn", "ligands": {"OiPr": "isopropoxo"}, "about": "Each species is calculated as one molecule in vacuum, in its lowest form found. Molecules are chosen to fill series, and some have never been made.", "series": ["The ions of M(OiPr), in the gas", "The ions of ZnX, in the gas"], "method": {"structure": "The lowest form found of the neutral, a doublet, from starts that the learned potential OrbMol-v2 proposed. It was relaxed in ωB97X-D3(BJ), in PySCF.", "cross_section": "The binary-encounter-Bethe (BEB) model of Kim and Rudd (Phys. Rev. A 50, 3954), a formula with no fitted constant, on the binding and kinetic energies of Hartree–Fock orbitals from PySCF 2.15.1. Those are in def2-TZVP. The level with the largest share (98%) of the orbital that ωB97X-D3(BJ)'s ion lacks is moved to ωB97M-V's vertical ionisation energy, as is any that lies above that, and the others keep Hartree–Fock's energies, which are often too deep. The rates depend strongly on those levels, so they're rougher than the peak. It's the total over all the ions that a collision gives, but leaves out excitation followed by autoionisation. Orbitals of like energies are listed together. Atoms beyond Ne have that basis uncontracted, and SBKJC core potentials, after Huo and Kim (Chem. Phys. Lett. 319, 576). Ionisation from those cores is left out.", "on_G₀W₀'s_levels": "The same sum, on ωB97X-D3(BJ)'s orbitals in that basis, with their binding energies from PySCF's G₀W₀ (density-fitted, by analytic continuation), and with no level moved. Each estimates a band of the photoelectron spectrum, without spin–orbit coupling, though beyond about 20 eV a real band often breaks up into satellites. Levels that DFT puts deeper than 40 eV only keep DFT's energies, and are marked so. A level's make-up is Löwdin's, in the free atoms' orbitals. Each spin has levels of its own, which only roughly stand for the ion's multiplets.", "dipole_and_polarisability": "ωB97M-V without its VV10 term, in PySCF, with all electrons in x2c-TZVPPall and diffuse functions. The polarisability is the electronic part alone, from the dipole in small static fields."}, "checks_against_measurements": ["On 13 measured peak cross sections of main-group molecules (etchants, CO2 and halides of Si, Ga, Ge and Sn), BEB on Hartree–Fock's levels is off by a mean of 1.54 Å² (20.6%), and it misses the limits that were set beforehand (20% in values, 50% in their differences, and 85% of those with the right sign). Its mean signed error is -9.8%, and its largest is 3.71 Å². Its differences between related molecules are 38% off, and 10 of the 11 that are clearly not zero have the right sign. On those 13, BEB on G₀W₀'s levels is off by 22.7%, and misses the limits too. On 7 more (alcohols, oxides of nitrogen and C2H2), which are too few to judge, the two are off by 12.5% and 20.6%, or 16.1% and 19.5% with a rough value for SiMe4.", "The rates, and the cross sections away from the peak, aren't checked.", "On 240 measured photoelectron bands up to 20 eV, of 50 small closed-shell molecules with no metal (matched in order), G₀W₀ is off by a mean of 0.24 eV (1.6%) and at most 1.0 eV, which passes the limit of 3% that was set beforehand. On 58 measured first bands of closed shells, many with heavy atoms, G₀W₀ is off by a mean of 0.15 eV (1.3%) and at most 0.5 eV, which passes the limit of 3% that was set beforehand. Radicals' aren't checked.", "On 16 measured polarisabilities (of hydrides, halides, three metallocenes and OsO4), ωB97M-V is off by a mean of 0.31 Å³ (3.6%), which passes the limit of 6% that was set beforehand, as do its trends. It had no case like this one, so this counts as unchecked."], "vertical_ionisation_energy_eV": {"ωB97M-V": 8.23, "PBE0-D3(BJ)": 8.17, "r²SCAN-D4": 8.24, "B2GP-PLYP-D3(BJ)": 8.16, "CCSD(T)": 8.17}, "Hartree–Fock_orbitals_[binding_eV,kinetic_eV,electrons]": [[8.5, 21.0, 1, "moved to the ionisation energy"], [10.8, 51.9, 1], [10.8, 57.5, 2], [11.4, 48.3, 1], [13.4, 36.5, 4], [14.0, 45.0, 1], [14.4, 45.1, 1], [14.5, 27.1, 2], [15.7, 34.4, 2], [16.1, 37.9, 1], [16.2, 41.7, 1], [17.1, 32.3, 2], [20.6, 108.4, 2], [21.9, 299.6, 8], [22.2, 219.0, 2], [25.3, 35.2, 2], [27.7, 42.4, 2], [34.8, 68.1, 2], [106.4, 151.1, 6], [158.7, 79.1, 2], [305.4, 435.9, 6], [557.7, 794.5, 2]], "BEB_cross_section_Å²": {"10 eV": 0.243, "12 eV": 0.666, "15 eV": 1.69, "20 eV": 4.18, "30 eV": 7.94, "50 eV": 11.3, "70 eV": 12.2, "100 eV": 12.1, "200 eV": 10.1, "500 eV": 6.29, "1000 eV": 3.95}, "its_peak": {"eV": 81, "Å²": 12.3}, "BEB_rate_coefficient_for_Maxwellian_electrons_m³_per_s": {"kT = 2 eV": {"value": 3.7e-16, "with_the_methods'_highest_and_lowest_ionisation_energies": [3.7e-16, 3.9e-16]}, "kT = 3 eV": {"value": 2.6e-15, "with_the_methods'_highest_and_lowest_ionisation_energies": [2.6e-15, 2.7e-15]}, "kT = 5 eV": {"value": 1.6e-14, "with_the_methods'_highest_and_lowest_ionisation_energies": [1.6e-14, 1.6e-14]}, "kT = 10 eV": {"value": 8.1e-14, "with_the_methods'_highest_and_lowest_ionisation_energies": [8.1e-14, 8.1e-14]}}, "on_G₀W₀'s_levels": {"G₀W₀_levels_[binding_eV,kinetic_eV,electrons,make-up]": [[8.3, 31.0, 1, "61% Zn 4s, 20% O 2p"], [9.5, 63.1, 2, "74% O 2p"], [9.8, 53.8, 1, "57% O 2p"], [10.4, 50.6, 1, "47% O 2p"], [12.6, 36.7, 4, "52% C 2p, 33% H 1s"], [13.3, 56.0, 2, "38% C 2p, 30% O 2p"], [13.8, 28.3, 2, "59% C 2p, 38% H 1s"], [14.6, 38.1, 2, "64% C 2p, 20% H 1s"], [15.0, 71.2, 2, "44% C 2p"], [15.8, 56.2, 2, "56% C 2p, 21% H 1s"], [17.2, 261.8, 3, "84% Zn 3d"], [17.3, 232.9, 1, "75% Zn 3d"], [17.3, 297.2, 6, "98% Zn 3d"], [19.2, 57.8, 2, "24% H 1s, 24% C 2s"], [22.4, 36.0, 2, "48% C 2s, 33% H 1s"], [24.2, 43.4, 2, "50% C 2s, 23% H 1s"], [29.5, 67.6, 2, "61% O 2s"], [90.5, 150.4, 6, "100% Zn 3p", "DFT's"], [137.7, 78.7, 2, "100% Zn 3s", "DFT's"], [279.5, 435.5, 6, "99% C 1s", "DFT's"], [521.8, 793.9, 2, "100% O 1s", "DFT's"]], "BEB_cross_section_Å²": {"10 eV": 0.242, "12 eV": 0.819, "15 eV": 2.13, "20 eV": 4.94, "30 eV": 9.07, "50 eV": 12.7, "70 eV": 13.6, "100 eV": 13.6, "200 eV": 11.4, "500 eV": 7.14, "1000 eV": 4.49}, "its_peak": {"eV": 81, "Å²": 13.7}, "BEB_rate_coefficient_for_Maxwellian_electrons_m³_per_s": {"kT = 2 eV": 4.4e-16, "kT = 3 eV": 3.1e-15, "kT = 5 eV": 1.9e-14, "kT = 10 eV": 9.3e-14}, "agreement": "Its first level, at 8.27 eV, is within 1% of ωB97M-V's vertical ionisation energy. Its peak is 12% above that on Hartree–Fock's levels, and its rate at kT = 3 eV is 20% above theirs."}, "in_ωB97M-V": {"dipole_moment_D": 1.33, "mean_polarisability_Å³": 11.5}, "atoms_in_ωB97X-D3(BJ)_Å": "Zn 0.000 0.000 0.000; C -1.475 -2.813 -1.056; C -0.114 -2.373 -1.588; C 1.023 -3.069 -0.848; O 0.026 -0.973 -1.547; H -1.553 -2.582 0.014; H -1.625 -3.890 -1.179; H -2.274 -2.285 -1.581; H -0.055 -2.655 -2.650; H 0.971 -4.156 -0.963; H 1.987 -2.722 -1.226; H 0.970 -2.841 0.224", "run_times": ["ωB97X-D3(BJ) relaxations of a neutral species, with its vibrations, and its single points in four functionals and with spin–orbit coupling, and its ions at that structure, its Hartree–Fock orbitals and its dipole in small fields, in PySCF (12 atoms): 1,366 s on 4 vCPUs (AMD EPYC).", "ωB97X-D3(BJ) single points of a neutral and its cation, with the neutral's Hartree–Fock orbitals and G0W0 levels, in PySCF (12 atoms): 149 s on 4 vCPUs (AMD EPYC)."]}